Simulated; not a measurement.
{"formula": "SrPdCuAs2", "space_group": "P4/nmm", "property": "electric field gradients and quadrupole couplings", "method": {"name": "r²SCAN", "program": "dft", "known_error": "In our tests on 74 crystals, 83 quadrupole couplings of various elements lay typically 10% from the measured ones, and within 25% four times in five, though small ones can be far off."}, "notes": ["The gradients are for atoms at rest. Vzz is the tensor's principal value of largest size. A coupling is the size of eQVzz/h, for the isotope's tabulated quadrupole moment Q (Stone, IAEA, INDC(NDS)-0833, 2021). A site's number counts its element's sites in the structure's order."], "caution": "Some of these results are doubtful; see the notes after them.", "values": {"sites": {"Sr": {"Vzz_1e21_V_per_m2": -0.56, "asymmetry": 0.0, "isotope": "87Sr", "quadrupole_coupling_size_MHz": 4.15, "highest_NQR_line_MHz": 0.692}, "Pd": {"Vzz_1e21_V_per_m2": null}, "Cu": {"Vzz_1e21_V_per_m2": -0.49, "asymmetry": 0.0, "Vzz_axis": "along c (towards a neighbouring As)", "isotope": "63Cu", "quadrupole_coupling_size_MHz": 2.62, "highest_NQR_line_MHz": 1.31}, "As1": {"Vzz_1e21_V_per_m2": -16.7, "asymmetry": 0.0, "isotope": "75As", "quadrupole_coupling_size_MHz": 126, "highest_NQR_line_MHz": 62.8}, "As2": {"Vzz_1e21_V_per_m2": 0.38, "asymmetry": 0.0, "isotope": "75As", "quadrupole_coupling_size_MHz": 2.85, "highest_NQR_line_MHz": 1.43}}}, "structure": {"origin_choice": 2, "cell": {"a": 4.419, "c": 9.848}, "sites": [["Sr", "2c", 0.25, 0.25, 0.253], ["Pd", "2a", 0.75, 0.25, 0], ["Cu", "2c", 0.25, 0.25, 0.6179], ["As", "2b", 0.75, 0.25, 0.5], ["As", "2c", 0.25, 0.25, 0.8658]], "relaxed_in": "r²SCAN", "starting_structure": "a calculated one from the Open Quantum Materials Database"}, "ground_state": {"method": "r²SCAN", "program": "dft", "energy_above_hull_meV_per_atom": 31, "magnetic_order": "none"}, "notes_on_the_results": {"notes": ["In 10²¹ V/m², Vzz comes out as +3.15 (asymmetry 0.00) at Pd. That isn't given as a value, since it's what is left of large parts that cancel, on which our codes have disagreed.", "At Cu, a coarser mesh of k-points changes the gradient by 9%.", "By Löwdin's projections, Cu's d orbitals hold 9.68 electrons, and dxy + dx²−y² − (dxz + dyz)/2 − dz² is 0.00, with z along the axis of Vzz. These counts move charge from anions to cations, so they compare only between sites with like neighbours, and to about 0.03 electron. A positive imbalance makes Vzz more positive, but uneven p orbitals, which aren't counted, often outweigh it.", "At Sr, As1 and As2, a coarser mesh of k-points may change the gradient by up to a quarter, or by 0.04 × 10²¹ V/m² where it is small."]}, "run_times": {"this_property": ["r²SCAN single point with electric field gradients (10 atoms, 2,028 k-points): 17 s on 16 vCPUs (AMD EPYC).", "r²SCAN single point with electric field gradients (10 atoms, 968 k-points): 71 s on 4 vCPUs (Intel Xeon).", "r²SCAN single point (10 atoms, 486 k-points): 75 s on 4 vCPUs (Intel Xeon).", "Together these used 14 vCPU-minutes."]}}